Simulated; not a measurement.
{"formula": "Ti2InC", "space_group": "P6_3/mmc", "property": "the optical frequencies, with the atoms that move in each", "method": {"name": "lattice dynamics at Γ, starting from the crystal as relaxed in MS2", "program": "VASP 6.6.1", "run_in": "MS2", "as_run": ["VASP calculated the vibrations at Γ from displacements in MS2, for the relaxed crystal."], "in_general": "The harmonic frequencies at the zone centre of the primitive cell are calculated in the ground state's own method and magnetic order, for a metal or an insulator. They leave out the longitudinal shift, anharmonicity and the rest of the zone, so they can't show that a crystal is stable. Against 15 or more crystals' measurements, r²SCAN's and HSE06's highest frequency was typically 2 or 3% off, more if soft. Our DFT code gives the force constants, or VASP the forces on displaced atoms, from which our own scripts take them. The scripts impose the crystal's symmetry and the acoustic sum rule, and find the modes."}, "notes": ["VASP calculated the vibrations at Γ from displacements in MS2, for the relaxed crystal."], "values": {"lowest_optical_vibration_at_Γ_in_cm⁻¹": 68, "highest_vibration_at_Γ_without_the_longitudinal_shift_in_cm⁻¹": 647}, "structure": {"cell": {"a": 3.121, "c": 14.07}, "sites": [["Ti", "4f", "1/3", "2/3", 0.579], ["In", "2c", "1/3", "2/3", 0.25], ["C", "2a", 0, 0, 0]], "relaxed_in": "MS2", "starting_structure": "a calculated one from the Materials Project"}, "notes_on_the_results": {"notes": ["Optical vibrations at Γ in cm⁻¹, each with the element that has the largest share of its kinetic energy: 68 (×2, 100% In), 87 (×2, 89% Ti), 100 (×2, 48% In), 130 (98% In), 148 (90% Ti), 200 (48% In), 267 (×2, 100% Ti), 270 (×2, 100% Ti), 371 (100% Ti), 382 (98% Ti), 587 (89% C), 597 (90% C), 646 (×2, 89% C), 647 (×2, 89% C).", "Each element's frequency in cm⁻¹, if one of its atoms moved in every primitive cell, all in step, with the other atoms held, as a root mean square over sites and directions: Ti 271, In 99 and C 595. That leaves out the forces between an atom and its own copies, the nearest 3.1 Å away, so an atom that moved alone could be far faster. The root mean square of all the frequencies at Γ, with the three acoustic ones as zero, is 358 cm⁻¹."]}, "run_times": {"this_calculation": ["VASP, MS2 forces in one displaced cell for Γ phonons, 8 runs (8 atoms, 1,024 k-points): 5.4 to 17 min each on 16 vCPUs, summing to 93 min."]}}